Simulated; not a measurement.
{"formula": "NbCoRhGa", "space_group": "F-43m", "property": "relaxed structure and formation energy", "method": {"name": "r²SCAN", "program": "dft", "known_error": "On magnetic metals in our tests, it missed measured formation enthalpies by 0.08 eV per atom and volumes by 2% on average. Its competing phases and elements may have used any of our builds. Put on one zero, their energies agreed within 0.13 meV per atom in nine of ten, but about one magnetic run in fifty ended in another state."}, "notes": ["A learned potential took the relaxation's first steps, and DFT finished it. No distortion of lower symmetry was looked for, except any that an order of spins or orbitals brings, so the crystal may be unstable against one.", "The hull is built from a list of measured and predicted phases of these elements, in the same method. Most of those were relaxed by a learned potential and then loosely by DFT, which in a few left the potential's cell as it was.", "In our tests the cohesive energies of 22 transition metals missed by 0.4 eV per atom on average, and a compound carries its elements' errors in proportion.", "Our list of phases has no other structure of this formula, so none was compared.", "r²SCAN puts the magnetic metals Cr, Fe and Co too low in energy beside many of their compounds, so one that has been made can seem unstable, most of all where that element is among its competing phases. In our tests, the formation energies of CoSb, Co₂P, Zr₂Co, HfCo₂, FeGe, FeSi and Cr₃Si lay about 0.1 to 0.2 eV per atom above measured ones, but those of Pt's alloys with Cr or Fe (CrPt₃, FePt, FePt₃ and Fe₃Pt) lay about as far below.", "r²SCAN can give a metal moments that are too large, or that the real one lacks, and can choose the wrong order."], "caution": "Some of these results are doubtful; see the notes after them.", "structure": {"cell": {"a": 6.1}, "sites": [["Nb", "4a", 0, 0, 0], ["Co", "4c", 0.25, 0.25, 0.25], ["Rh", "4d", 0.75, 0.75, 0.75], ["Ga", "4b", 0.5, 0.5, 0.5]], "relaxed_in": "r²SCAN", "before_relaxation": {"source": "a calculated one from the Open Quantum Materials Database", "space_group": "F-43m", "cell": {"a": 6.144}, "sites": [["Nb", "4a", 0, 0, 0], ["Co", "4c", 0.25, 0.25, 0.25], ["Rh", "4d", 0.75, 0.75, 0.75], ["Ga", "4b", 0.5, 0.5, 0.5]]}}, "values": {"formation_energy_eV_per_atom": -0.49, "energy_above_hull_meV_per_atom": 26, "cohesive_energy_eV_per_atom": 5.35, "band_gap_eV": 0.0, "states_at_fermi_level_per_eV_per_atom": 0.12, "unenhanced_sommerfeld_coefficient_mJ_per_K2_per_mol_of_atoms": 0.29, "density_g_per_cm3": 9.5, "volume_Å3_per_atom": 14.18, "magnetic_order": "ferromagnetic", "kind_of_order_is_decided_in_this_method": true, "net_moment_μB_per_formula_unit": 2.0, "dimensions_of_bonding": 3, "is_polar": false, "nearest_neighbours_Å": {"Co–Ga": 2.64, "Nb–Co": 2.64, "Nb–Rh": 2.64}, "neighbours": {"Nb": "4 Co at 2.64 Å, 4 Rh at 2.64 Å and 6 Ga at 3.05 Å", "Co": "4 Ga at 2.64 Å, 4 Nb at 2.64 Å and 6 Rh at 3.05 Å", "Rh": "4 Nb at 2.64 Å, 4 Ga at 2.64 Å and 6 Co at 3.05 Å", "Ga": "4 Co at 2.64 Å, 4 Rh at 2.64 Å and 6 Nb at 3.05 Å"}, "lowest_mixture_of_other_formulas": [{"formula": "Co2NbGa", "space_group": "Fm-3m", "share_of_atoms": 0.5, "formation_energy_eV_per_atom": -0.344, "structure_is_from": "the Materials Project"}, {"formula": "Rh2NbGa", "space_group": "I4/mmm", "share_of_atoms": 0.5, "formation_energy_eV_per_atom": -0.687, "structure_is_from": "Alexandria"}], "energy_above_that_mixture_meV_per_atom": 26}, "notes_on_the_results": {"notes": ["The states at the Fermi level are averaged over about 0.1 eV. Its bands overlap so little that this average may be what gives it most of them, so they and the Sommerfeld coefficient are only rough.", "The formation energy is relative to bcc Nb, ferromagnetic fcc Co (lower in r²SCAN than its usual form), fcc Rh and α-Ga.", "It has no gap, as the valence and conduction bands overlap, by at least 0.17 eV."]}, "run_times": {"relaxation_and_ground_state": ["The learned potential PET-OMat, first guess at the structure, which DFT may not use (4 atoms): 8 s on 4 vCPUs (AMD EPYC).", "r²SCAN single point, 8 runs: from 4 s (4 atoms, 8×8×8 k-mesh, light settings) to 62 s (16 atoms, 128 k-points, spin-polarised, light settings) on 4 vCPUs (Intel Xeon), summing to 2.6 min.", "r²SCAN single point (16 atoms, 1,024 k-points, spin-polarised): 63 s on 16 vCPUs (Intel Xeon).", "r²SCAN relaxation (4 atoms, 9×9×9 k-mesh, spin-polarised, 5 steps): 17 s on 4 vCPUs (Intel Xeon).", "r²SCAN relaxation, 3 runs (spin-polarised): from 5 s (4 atoms, 16×16×16 k-mesh, 2 steps) to 29 s (16 atoms, 100 k-points, 4 steps) on 16 vCPUs, summing to 53 s.", "r²SCAN single point with band energies, 3 runs (4 atoms, 16×16×16 k-mesh, spin-polarised): from 35 s (bands at 10 k-points) to 56 s (bands at 132 k-points) on 4 vCPUs (Intel Xeon), summing to 2.3 min.", "r²SCAN single point with band energies (4 atoms, 16×16×16 k-mesh, bands at 415 k-points, spin-polarised): 6 s on 16 vCPUs (AMD EPYC).", "Together these used 54 vCPU-minutes."]}}